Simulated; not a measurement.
{"formula": "Sc8Zr4In", "space_group": "C2/m", "property": "magnetic ground state among collinear orders", "method": {"name": "r²SCAN", "program": "dft", "known_error": "On metals with no moment on V to Ni or in an f shell in our tests, it told rightly whether a magnet has a net moment or is an antiferromagnet in 4 of 7, gave moments to 7 of 18 that have no magnetic order, and made weak magnets' moments several times too large. Its competing phases and elements may have used any of our builds. Put on one zero, their energies agreed within 0.13 meV per atom in nine of ten, but about one magnetic run in fifty ended in another state."}, "notes": ["The moments are spins alone, and a site's is that within a sphere whose radius is about 0.4 of its atom's shortest bond.", "A label such as Sc1 counts that element's sites, in the structure's order.", "The polarisation is averaged over about 0.1 eV."], "caution": "Some of these results are doubtful; see the notes after them.", "structure": {"cell": {"a": 15.654, "b": 3.217, "c": 12.81, "beta": 106.26}, "sites": [["Sc", "4i", 0.2589, 0, 0.2965], ["Sc", "4i", 0.3169, 0, 0.947], ["Sc", "4i", 0.4333, 0, 0.777], ["Sc", "4i", 0.4601, 0, 0.3876], ["Zr", "4i", 0.1203, 0, 0.8237], ["Zr", "4i", 0.1557, 0, 0.4724], ["In", "2a", 0, 0, 0]], "relaxed_in": "r²SCAN", "starting_structure": "a calculated one from the Alexandria database"}, "values": {"magnetic_order": "ferromagnetic", "kind_of_order_is_decided_in_this_method": false, "net_moment_μB_per_formula_unit": 0.72, "magnetisation_T": 0.027, "site_moments_μB": {"Sc1": 0.04, "Sc3": 0.09, "Zr2": 0.05}, "spin_polarisation_at_fermi_level_percent": 4, "list_of_orders": [{"order": "parallel spins", "energy_meV_per_magnetic_atom": 0}, {"order": "no moments", "energy_meV_per_magnetic_atom": 1.1}]}, "ground_state": {"method": "r²SCAN", "program": "dft", "energy_above_hull_meV_per_atom": 90}, "notes_on_the_results": {"notes": ["By their coarse meshes of k-points, the list's energies can be several meV off.", "The magnetic order is undecided, since the lowest states are too close to rank with confidence. One of them has no moments, and the values are for another. DFT often gives a metal weak moments that the real one lacks, so this one's may not be real.", "This is the lowest state found from 11 collinear starts. The list's distances and energies, per magnetic atom, are from rougher runs with fewer k-points, on the structure relaxed from parallel spins. With the full k-points, and relaxed only where that promised a gain, the best other state lies 0.8 meV per magnetic atom higher. The atoms that count as magnetic here are 1/4 of the Sc and half of the Zr."]}}